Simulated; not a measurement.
{"formula": "Sc2AuZn3", "space_group": "Fmmm", "property": "orbital make-up of the electronic states", "method": {"name": "r²SCAN, with Löwdin's projections of the states", "program": "our DFT code", "known_error": "In our tests on 61 crystals, our DFT code and VASP agreed within 0.05 eV on a centre and 1 point on a share nine times in ten, but another choice of orbitals often changes a share by 10 to 60% of itself, and typically moves a centre by 0.1 eV, or by 0.3 for an early metal's d and 0.7 for a metal's p."}, "notes": ["Our DFT code projects the states on free atoms' orbitals, made orthogonal by Löwdin's method, and our own script averages over energy, so counts and shares are approximate.", "A shell's centre is the mean energy of the middle 80% of its filled states, over all its element's atoms, and its marks are the means around their 10% and 90% points. Its count includes its share of the bonds, so a formally empty shell has one too.", "In our tests against measurement (in arXiv:1505.05245 and arXiv:2007.11150), r²SCAN put the d states of Zn and Cd 1.6 to 3.2 eV too high.", "Energies are from the Fermi level, and states are counted down to −12 eV, or −17 for Sc 3d and Zn 3d. A shell may have gaps between its marks, so its centre is a mean and needn't be a level. Weight in a distant band can pull a mark far out, and the centre too.", "Densities of states are of both spins, and are converged to about 5%, except beside narrow peaks and in dips. Those at the Fermi level are averaged over about 0.1 eV, so beside a steep edge they take in its tail.", "The rest of the states lies in shells that aren't named, such as most elements' outer s, or in no orbital, as between the atoms. Most metals' empty p shells aren't projected on, so their neighbours' counts and shares take in part of that weight.", "The d shell of Sc is wide enough to take in part of the neighbours' states, so its weight in the filled states and at the Fermi level can be too high.", "These states are calculated without spin–orbit coupling, which would split Au 5d."], "values": {"filled_shells": {"Sc 3d": {"electrons_per_atom": 2.1, "centre_eV": -1.9, "lower_mark_eV": -5.8, "upper_mark_eV": -0.3}, "Au 5d": {"electrons_per_atom": 9.6, "centre_eV": -5.13, "lower_mark_eV": -6.5, "upper_mark_eV": -4.2}, "Zn 3d": {"electrons_per_atom": 9.9, "centre_eV": -7.39, "lower_mark_eV": -7.8, "upper_mark_eV": -6.8}}, "states_at_the_fermi_level_per_eV_per_atom": 0.46, "mean_states_per_eV_per_atom_in_ranges_from_the_fermi_level": {"−1.5 to 0 eV": 0.53, "−0.3 to 0 eV": 0.45, "0 to 0.3 eV": 0.57, "0 to 1.5 eV": 0.59}, "shares_at_the_fermi_level_percent": {"Sc 3d": 62, "Au 5d": 2, "Zn 3d": 1, "the rest": 35}, "states_at_the_fermi_level_per_eV_per_atom_of_its_element": {"Sc 3d": 0.85, "Au 5d": 0.062, "Zn 3d": 0.01}}, "structure": {"cell": {"a": 6.296, "b": 8.762, "c": 15.172}, "sites": [["Sc", "8f", 0.25, 0.25, 0.25], ["Sc", "8g", 0.247, 0, 0], ["Au", "8i", 0, 0, 0.1665], ["Zn", "8i", 0, 0, 0.3367], ["Zn", "16m", 0, 0.245, 0.4186]], "relaxed_in": "r²SCAN", "starting_structure": "a calculated one from the Alexandria database"}, "ground_state": {"method": "r²SCAN", "program": "our DFT code", "energy_above_hull_meV_per_atom": 1, "magnetic_order": "none"}, "notes_on_the_results": {"notes": ["Within 1.5 eV of the Fermi level the density of states, per eV and atom and averaged over about 0.1 eV, is highest (0.82) at +0.65 eV. It stays above half of that from −1.28 to +1.13 eV. Within 1.5 eV of the Fermi level it is lowest (0.27) at +1.25 eV."]}, "run_times": {"this_property": ["Our DFT code, r²SCAN single point with density of states (12 atoms, 8×8×8 k-mesh, 14×14×14 k-mesh for the density of states): 53 s on 16 vCPUs (AMD EPYC)."]}}